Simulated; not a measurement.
{"material": "amorphous Sb₉Te₅₄Se₃₇", "family": "infrared chalcogenide glasses", "design": {"base": "Te", "second": "Se", "second_percent": 37, "third": "Sb", "third_percent": 9, "fourth": null, "fourth_percent": 0}, "nominal_atomic_percent": {"Sb": 9.0, "Se": 37.0, "Te": 54.0}, "method": "One cell of this glass. A learned potential (a NEP) made a melt of about 99 atoms at 1400 K. The DFT code then cooled it on r²SCAN+rVV10's own forces, from 1200 to 300 K at 14 K/ps under 0.3 GPa, at Γ, with large-core PAW datasets, a cutoff of 300 eV, a smearing of 0.15 eV, steps of 10 fs and a loose convergence of the electrons. It then relaxed the atoms and the volume at 0 K, with its usual datasets. One cell's values scatter about the glass's. The load was chosen to bring six trial glasses near their measured densities when a learned potential cooled them. So fast a quench leaves more disorder than a real glass has, and the composition may really crystallise or unmix. The DFT code calculated the cells in r²SCAN+rVV10 at Γ, without spin. A cell counts as relaxed if no force is over 0.15 eV/Å. A learned potential proposes how the ions follow a strain or a field, and directions in which it slides are pinned. That can leave one cell's modulus a fifth too high. The moduli are Voigt's averages, an upper bound. Neighbours are counted within 0.4 Å of the sum of their covalent radii but not across four-membered rings, and their means are over the atoms. The mean bond length averages each kind of bond's median. The formation energy is from the elements' crystals, in the same build and at the same cutoff but on their own k-meshes, with no correction. The electrons' responses are plain r²SCAN's. ε∞ and the Born charges are by perturbation theory, on a shifted 2×2×2 mesh. The spectrum is the DFT code's, of independent electrons on a 2×2×2 mesh, with the empty bands raised by HSE06's shift. Tauc's line is fitted where α is 100,000 to 400,000 per cm. The index is at 1550 nm, from that spectrum alone. The index leaves out the defects' absorption, below the Tauc gap or under 0.25 eV in r²SCAN. From that cut up to the foot of the range of Tauc's fit, or to 0.2 eV above the cut if that is higher, ε₂ is capped by a curve of Tauc's form, (1 − cut/E)², which is scaled to meet the spectrum there, so that ε₂ falls to zero with no step. That shape is a choice. The cut, and the share of ε₂ that the cap keeps, are the whole glass's. A nearly gapless cell's index can be a fifth from the others'. In plain r²SCAN this cell's gap is 0.30 eV at Γ, but 0.11 eV on the spectrum's mesh, so a gap at Γ overstates its band gap.", "check_against_measurements": "None of these values has been checked against measurements.", "atoms_in_the_cell": {"Sb": 8, "Se": 36, "Te": 52}, "density_g_per_cm3": 5.375, "youngs_modulus_gpa": null, "mean_coordination": 2.208, "mean_bond_length_angstrom": 2.687, "formation_energy_ev_per_atom": 0.048, "refractive_index": 4.164, "tauc_gap_ev": 0.749, "bulk_modulus_gpa": null, "shear_modulus_gpa": null, "hse06_gap_between_levels_at_gamma_ev": 0.432, "failures": ["It gave no response to a field. Its gap in r²SCAN is under 0.25 eV, at Γ or on a 2×2×2 mesh, which is too narrow for a response to a field."], "structure_relaxed_by_dft": {"cubic_cell_side_angstrom": 14.78, "positions_angstrom": {"Sb": [[2.503, 11.555, 6.395], [5.067, 3.596, 2.099], [13.109, 3.44, 12.877], [11.568, 9.297, 12.913], [5.22, 10.8, 3.434], [13.829, 13.637, 6.485], [5.863, 7.852, 1.708], [4.579, 14.253, 1.519]], "Se": [[4.532, 13.258, 3.936], [8.157, 7.082, 11.437], [12.535, 1.028, 13.562], [2.03, 9.728, 4.712], [6.741, 11.62, 1.451], [2.186, 13.286, 0.93], [11.739, 12.74, 10.135], [0.629, 13.581, 4.443], [3.608, 10.037, 8.338], [7.693, 12.093, 9.466], [10.711, 10.72, 9.372], [12.372, 4.483, 0.456], [3.069, 9.793, 12.376], [8.295, 6.256, 7.514], [10.149, 7.173, 0.497], [9.231, 0.613, 11.547], [10.89, 4.266, 11.701], [13.104, 12.958, 1.478], [9.492, 8.351, 5.078], [4.183, 2.977, 6.325], [6.212, 2.379, 14.706], [3.383, 1.57, 2.59], [2.655, 3.95, 14.207], [11.315, 12.685, 12.387], [7.939, 14.37, 13.206], [6.245, 6.356, 14.35], [14.679, 11.232, 11.085], [13.443, 1.57, 10.151], [5.755, 13.373, 8.787], [4.679, 13.873, 12.504], [12.213, 9.19, 10.405], [11.608, 1.53, 8.695], [6.525, 11.123, 5.693], [6.579, 1.876, 3.36], [14.65, 6.884, 4.318], [0.185, 11.613, 7.727]], "Te": [[13.453, 7.194, 12.683], [2.646, 1.028, 5.638], [11.816, 4.047, 5.063], [7.181, 11.028, 11.732], [0.843, 7.489, 9.589], [14.389, 2.998, 5.31], [12.735, 9.088, 1.626], [3.689, 0.834, 11.064], [3.133, 7.603, 7.919], [2.315, 13.737, 9.257], [8.981, 2.855, 3.483], [6.905, 2.617, 9.952], [14.52, 2.002, 2.754], [8.597, 9.28, 0.886], [7.07, 5.941, 3.413], [13.59, 11.395, 13.331], [11.095, 3.899, 7.846], [12.211, 7.372, 7.283], [5.143, 6.815, 5.298], [3.237, 4.737, 4.648], [9.081, 2.948, 12.839], [11.527, 14.238, 3.27], [1.868, 1.279, 14.658], [0.968, 0.772, 12.156], [7.358, 8.678, 6.63], [7.808, 13.563, 5.123], [5.554, 4.854, 9.025], [14.393, 8.761, 6.123], [8.399, 5.24, 0.444], [0.124, 8.05, 0.101], [9.733, 10.149, 3.349], [4.846, 10.559, 14.332], [10.958, 1.404, 0.872], [9.745, 0.983, 5.408], [9.767, 12.739, 6.873], [14.364, 11.419, 3.075], [1.747, 5.384, 11.21], [2.212, 12.18, 12.071], [0.933, 0.996, 7.92], [2.902, 3.991, 9.038], [11.864, 11.797, 5.162], [6.167, 8.605, 10.938], [2.728, 10.732, 1.356], [6.769, 0.689, 7.827], [3.021, 6.806, 13.994], [9.689, 7.312, 9.367], [13.642, 5.488, 8.753], [4.803, 3.394, 12.851], [12.315, 6.834, 3.398], [9.41, 13.896, 0.545], [14.711, 4.428, 1.457], [3.037, 7.214, 1.939]]}}, "notes_on_the_results": {"why_null": "Values of youngs_modulus_gpa, bulk_modulus_gpa and shear_modulus_gpa that aren't known to be sound are left out."}, "run_times": ["melt and quench on a learned NEP in LAMMPS, and an anneal on PET-MAD-S 1.6, of which only 4 hot melts are used here, 6 runs (96 to 102 atoms): 978 to 1,250 s each on 4 vCPUs (AMD EPYC, Intel Xeon).", "r²SCAN+rVV10 dynamics in the DFT code, for one of a quench's four stages, 16 runs (96 to 102 atoms): 193 to 293 s each on one H100.", "r²SCAN+rVV10 relaxation, 4 runs (96 to 102 atoms): 129 to 900 s each on 8 vCPUs (AMD EPYC, Intel Xeon).", "r²SCAN optical spectrum and HSE06 levels in the DFT code, 4 runs (96 to 102 atoms): 143 to 382 s each on 16 vCPUs (AMD EPYC, Intel Xeon).", "r²SCAN+rVV10 elastic constants in the DFT code, with the ions' moves proposed by the learned potential PET-MAD-S 1.6, 4 runs (96 to 102 atoms): 275 to 472 s each on 16 vCPUs (AMD EPYC, Intel Xeon).", "r²SCAN response to a field in the DFT code, 2 runs (96 to 102 atoms): 33 to 35 s each on one H100.", "r²SCAN+rVV10 force constants in the DFT code, along moves proposed by the learned potential PET-MAD-S 1.6, 2 runs (96 to 102 atoms): 151 to 326 s each on 16 vCPUs (Intel Xeon)."]}